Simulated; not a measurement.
{"formula": "BaMgP2O7", "space_group": "P2_1/c", "property": "lattice thermal conductivity", "of": {"temperature_K": 600}, "method": {"name": "the phonons' Boltzmann equation with three-phonon, four-phonon and isotope scattering, and wave-like tunnelling between branches, on forces from r²SCAN", "program": "The DFT code, phono3py 4.13 and FourPhonon 1.3, with our own scripts for the force constants", "known_error": "In our tests near 300 K, some in PBEsol, crystals that were too anharmonic for this method or had imaginary modes came out at 0.3 to 4 times the measured value."}, "notes": ["Wavevectors q are in the reciprocal axes of the conventional cell.", "The remaining notes are on the crystal's structure and ground state.", "The gap in r²SCAN is typically 20 to 30% too narrow, by our tests."], "caution": "Some of these results are doubtful; see the notes after them.", "values": {"conductivity_W_per_m_K": null}, "structure": {"cell": {"a": 5.494, "b": 8.567, "c": 13.722, "beta": 112.14}, "sites": [["Ba", "4e", 0.0569, 0.3737, 0.2967], ["Mg", "4e", 0.3339, 0.1643, 0.1243], ["P", "4e", 0.3047, 0.6848, 0.5182], ["P", "4e", 0.3978, 0.5615, 0.1683], ["O", "4e", 0.0664, 0.655, 0.4189], ["O", "4e", 0.2543, 0.6423, 0.0554], ["O", "4e", 0.2934, 0.6353, 0.2471], ["O", "4e", 0.3094, 0.0978, 0.2917], ["O", "4e", 0.3266, 0.5774, 0.6095], ["O", "4e", 0.3244, 0.1084, 0.6531], ["O", "4e", 0.4385, 0.1888, 0.9997]], "relaxed_in": "r²SCAN", "starting_structure": "a measured one from the Crystallography Open Database"}, "ground_state": {"method": "r²SCAN", "program": "dft", "energy_above_hull_meV_per_atom": 0, "magnetic_order": "none"}, "notes_on_the_results": {"notes": ["The conductivity isn't settled, since the calculation gives its phonons a mean width of 8.6% of their frequencies, which is too wide for the method, whose limit is 8%. That width may be the method's error, since the crystal has stiff bonds, with phonons up to 1224 cm⁻¹, and where such bonds swing, as in a molecular ion, this method can overstate four-phonon scattering. Without four-phonon scattering, whose calculated rates are unsure once they are so high, the mean width would be 4.3%. The fitted force constants give no imaginary phonon.", "The solution itself came to 1.01 W/(m K), as a mean over directions. That and the figures below may be far off, and count as no values. In our tests, crystals that were too anharmonic mostly came out at 0.4 to 0.9 times their measured conductivities, but CuI at 4 times. The force constants were fitted to the forces in 70 randomly displaced supercells, with Born charges found by perturbation theory with r²SCAN.", "By direction, the solution came to 0.92 W/(m K) along a, 1.29 along b and 0.85 along c, and its principal values are 0.81, 0.93 and 1.29. The lowest lies 13° from the normal to a and b.", "The heat capacity is 2.63 MJ/(m³ K). In displacements as large as classical thermal motion's, the cubic forces are 19% of the harmonic ones. The strongest bonds set that figure, which says little of a loosely held atom. Over all the modes, most of which carry little heat, the phonons' widths are on average 8.6% of their frequencies, and would be 4.3% without four-phonon scattering. Four-phonon collisions make 30% of the scattering of those that carry the heat.", "Half of the heat is carried by phonons below 48 cm⁻¹, and nine tenths below 378, in a spectrum that reaches 1224 and whose widest gap runs from 752 to 923. Half is carried by free paths of over 5.7 nm, in modes that hold 0.33% of the heat capacity. Half is carried by phonons that are faster than 2.7 km/s, and half by those that live longer than 1.8 ps. These medians follow whichever modes still carry the heat, so more scattering can raise them.", "By frequency, in steps of 100 cm⁻¹ from zero, the shares of the heat are 73, 10, 4, 5, 1 and 3%, with 5% above 600. By branch, counted from the lowest at each wavevector, the first 6 carry 21, 29, 12, 3, 1 and 1%, and the other 126 together 32%.", "These are the 8 modes with the largest shares of the heat on this mesh of 105 wavevectors, each with its number of equivalent wavevectors, its frequency, speed and lifetime, and their joint share: branch 2 at q = (0, 1/5, 0), ×2, 29 cm⁻¹, 3.7 km/s, 10 ps, 7.3%; branch 2 at q = (1/7, 0, 0), ×2, 34 cm⁻¹, 3.5 km/s, 7.1 ps, 5.3%; branch 1 at q = (0, 0, 1/3), ×2, 27 cm⁻¹, 2.7 km/s, 8.3 ps, 4.0%; branch 2 at q = (1/7, 1/5, 0), ×4, 38 cm⁻¹, 2.7 km/s, 4.7 ps, 3.5%; branch 2 at q = (0, 1/5, 1/3), ×4, 39 cm⁻¹, 3.1 km/s, 3.4 ps, 3.4%; branch 3 at q = (0, 1/5, 0), ×2, 48 cm⁻¹, 4.7 km/s, 2.9 ps, 3.4%; branch 1 at q = (1/7, 0, 0), ×2, 27 cm⁻¹, 3.2 km/s, 5.3 ps, 3.3%; branch 2 at q = (0, 0, 1/3), ×2, 27 cm⁻¹, 3.0 km/s, 5.3 ps, 3.1%. The modes nearest Γ also stand for the longer waves that the mesh misses, so their shares, and those of the lowest frequencies, depend on the mesh. The four-phonon rates are sampled at random, so the lifetime and share of a mode that is scattered mostly that way can be far off.", "It would be 24% higher without four-phonon scattering, the same with one isotope of each element, and the same by relaxation times, which treat every collision as resisting the flow. Tunnelling between modes gives 60% of it, or 0.61 W/(m K), which is left out of the shares of the heat above. Our own correction for the longest sound waves, which phono3py's mesh samples poorly, gives 8% of the conductivity. In grains of 100 nm, whose walls scatter every phonon, it is 0.97 W/(m K), or 96% as much. That includes 0.61 W/(m K) of tunnelling, which was calculated again with the walls' scattering added to the modes' widths. Of the heat in those grains, tunnelling aside, half is carried below 49 cm⁻¹ and nine tenths below 387, and the lowest three branches carry 58%. With tunnelling, the conductivity within such a grain is 0.88 W/(m K) along a, 1.24 along b and 0.82 along c. Tunnelling isn't calculated again for the mean values without four-phonon scattering and with one isotope of each element, but is held at 0.61 W/(m K).", "By the fitted force constants, the lowest optical mode at Γ is 53 cm⁻¹, with 68% of its kinetic energy on Ba and 25% on O; and the lowest mode of the waves that double the cell, at q = (0, 0, 1/2), is 35 cm⁻¹, with 49% of its kinetic energy on Ba, 30% on O and 15% on P. Under 40 cm⁻¹ the fit can be off by tens of cm⁻¹, and can hide a weak instability. A mode can be low because its atoms are heavy, so these shares needn't show which atom is held most loosely.", "At 600 K its phonons are strongly damped. Heat then also shifts their frequencies, which is left out, and can change the value by a third or more. The widths and the four-phonon share may be too high, and the conductivity too low, since the crystal has stiff bonds, with phonons up to 1224 cm⁻¹, and where such bonds swing, as in a molecular ion, this method can overstate four-phonon scattering.", "A separate calculation of its harmonic spectrum, by frozen waves, found no imaginary mode at its own wavevectors."]}, "run_times": {"this_property": ["Drawing of randomly displaced supercells: 4 s on 4 vCPUs (AMD EPYC).", "r²SCAN single point, 74 runs: from 11 s (132 atoms, 2 k-points) to 54 s (220 atoms, 4 k-points) on 16 vCPUs (AMD EPYC), summing to 29 min.", "r²SCAN DFPT permittivity and Born charges with their ground state (44 atoms, 20 k-points, further k-points of its own for the field's response): 42 s on 16 vCPUs (AMD EPYC).", "phono3py and FourPhonon, phonon Boltzmann transport with three-phonon scattering and randomly sampled four-phonon processes, after a fit of force constants to given forces (44 atoms, 105 three-phonon q-points): 21 min on 16 vCPUs (AMD EPYC).", "Together these used 14 vCPU-hours."]}}